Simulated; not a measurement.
{"formula": "Fe5RhIr2", "space_group": "I4/mmm", "property": "Bader charges", "method": {"name": "r²SCAN, with Bader's analysis of the density", "program": "our DFT code", "known_error": "In our tests on over 100 crystals, our DFT code's and VASP's mean charges of an element differed by 0.01 e in the median, and by about 0.3 e at most, in perchlorates, where our DFT code's match a calculation with all the electrons."}, "notes": ["Sites are numbered by element in the order of the structure's list, and are given only where an element's atoms differ by 0.05 e or more.", "A Bader charge is not an oxidation state: in a salt it's usually smaller, and in an alloy it also counts how the atoms share the space.", "Our own script averages the atoms' charges, and gives any maximum of the density on a bond between two like atoms of a non-metal or metalloid to those atoms.", "Electrons between the atoms, as in an electride, count as an atom's unless the density has a maximum there.", "The values leave out spin–orbit coupling.", "The remaining notes are on the crystal's structure and ground state.", "The magnetic orders were compared without spin–orbit coupling, which is strong on Rh and Ir, and can change which is lowest.", "r²SCAN can give a metal moments that are too large, or that the real one lacks, and can choose the wrong order."], "structure": {"cell": {"a": 5.955, "c": 5.936}, "sites": [["Fe", "2a", 0, 0, 0], ["Fe", "8f", 0.25, 0.25, 0.25], ["Rh", "2b", 0, 0, 0.5], ["Ir", "4c", 0, 0.5, 0]], "relaxed_in": "r²SCAN", "starting_structure": "a calculated one from the Alexandria database"}, "values": {"mean_charges_e": {"Fe": 0.55, "Rh": -0.62, "Ir": -1.06}, "charges_of_unlike_sites_e": {"Fe1": 0.28, "Fe2": 0.61}, "mean_basin_volumes_Å3": {"Fe": 10.5, "Rh": 16.1, "Ir": 18.4}}, "ground_state": {"method": "r²SCAN", "program": "our DFT code", "energy_above_hull_meV_per_atom": 0, "magnetic_order": "ferromagnetic"}, "run_times": {"this_property": ["Our DFT code, r²SCAN single point with Bader charges (8 atoms, 864 k-points, spin-polarised): 81 s on 4 vCPUs (AMD EPYC)."]}}